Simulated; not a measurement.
{"formula": "BaMgH4", "space_group": "Cmcm", "property": "Seebeck coefficient against doping and temperature", "of": {"carriers": "electrons"}, "method": {"name": "Boltzmann equation at a constant relaxation time, on r²SCAN's bands with spin–orbit coupling", "program": "The DFT code and BoltzTraP2 26.3.1", "known_error": "In our only tests with gaps over 1 eV in r²SCAN, on three oxides and TiCoSb, whose gaps reach 2.2 eV, it fell short of all 14 measured coefficients, typically by a third."}, "notes": ["BoltzTraP2 interpolated the bands from 236 k-points that symmetry leaves distinct, and misses further points near the edges by about 1 meV.", "Each mass is that of one parabolic band with as many electrons and the same conductivity or Seebeck coefficient.", "The values without an axis are for grains of all orientations side by side.", "While one sign of carrier conducts, the coefficient depends on how the relaxation time changes with energy, and not on its length. The second set of values has scattering in proportion to the density of states, which in doped crystals missed measurements by more, nearly always falling short, and sometimes had the wrong sign.", "Doping only moves the Fermi level in the static crystal's bands, which is crude at 10²¹ per cm³. Phonon drag and polarons are left out, and whether the crystal can be so doped or so heated isn't calculated.", "The remaining notes are on the crystal's structure and ground state.", "The gap in r²SCAN is typically 20 to 30% too narrow, by our tests."], "caution": "Some of these results are doubtful; see the notes after them.", "structure": {"cell": {"a": 4.17, "b": 13.681, "c": 5.68}, "sites": [["Ba", "4c", 0, 0.3629, 0.25], ["Mg", "4c", 0, 0.0961, 0.25], ["H", "4a", 0, 0, 0], ["H", "4c", 0, 0.5836, 0.25], ["H", "8f", 0, 0.1891, 0.0083]], "relaxed_in": "r²SCAN", "starting_structure": "a calculated one from the Materials Project"}, "values": {"net_doping_per_cm3": [1e+18, 1e+19, 1e+20, 1e+21], "seebeck_coefficient_microvolt_per_K": {"300 K": [-525, -328, -151, -62], "600 K": [-636, -439, -250, -107], "900 K": [-704, -506, -313, -145]}, "seebeck_coefficient_with_scattering_by_density_of_states_microvolt_per_K": {"300 K": [-466, -272, -100, -20], "600 K": [-558, -360, -171, -44], "900 K": [-618, -420, -228, -76]}, "seebeck_coefficient_by_axis_microvolt_per_K": {"a": {"300 K": [-521, -324, -144, -32], "600 K": [-613, -415, -224, -76], "900 K": [-676, -478, -284, -126]}, "b": {"300 K": [-529, -333, -156, -69], "600 K": [-645, -448, -259, -111], "900 K": [-712, -514, -320, -146]}, "c": {"300 K": [-523, -327, -151, -73], "600 K": [-646, -448, -261, -120], "900 K": [-718, -520, -326, -155]}}, "conductivity_over_relaxation_time_1e18_per_ohm_m_s": {"300 K": [0.035, 0.35, 3.4, 28], "600 K": [0.032, 0.32, 3.1, 26], "900 K": [0.029, 0.29, 2.8, 24]}, "conductivity_over_relaxation_time_by_axis_1e18_per_ohm_m_s": {"a": {"300 K": [0.034, 0.34, 3.3, 19], "600 K": [0.028, 0.28, 2.7, 17], "900 K": [0.022, 0.22, 2.1, 15]}, "b": {"300 K": [0.041, 0.41, 4.1, 39], "600 K": [0.04, 0.4, 3.9, 36], "900 K": [0.037, 0.37, 3.7, 33]}, "c": {"300 K": [0.03, 0.3, 2.9, 27], "600 K": [0.028, 0.28, 2.8, 26], "900 K": [0.027, 0.27, 2.7, 25]}}, "fermi_level_above_the_conduction_band_bottom_eV": {"300 K": [-0.09, -0.03, 0.05, 0.22], "600 K": [-0.25, -0.12, 0.01, 0.2], "900 K": [-0.43, -0.25, -0.06, 0.17]}, "conductivity_mass_in_electron_masses": {"300 K": [0.8, 0.8, 0.82, 0.99], "600 K": [0.88, 0.88, 0.9, 1.1], "900 K": [0.99, 0.99, 1.0, 1.2]}, "seebeck_mass_in_electron_masses": {"300 K": [1.3, 1.3, 1.3, 2.1], "600 K": [1.5, 1.5, 1.6, 1.9], "900 K": [1.7, 1.7, 1.7, 1.9]}, "highest_power_factor_over_relaxation_time_1e10_W_per_m_K2_s": {"300 K": 11, "600 K": 31, "900 K": 51}, "doping_at_that_power_factor_per_cm3": {"300 K": 9e+20, "600 K": 8e+20, "900 K": 1e+21}, "seebeck_coefficient_at_that_power_factor_microvolt_per_K": {"300 K": -67, "600 K": -121, "900 K": -145}, "with_a_coefficient_of_at_least_100_microvolt_per_K": {"highest_power_factor_over_relaxation_time_1e10_W_per_m_K2_s": {"300 K": 8.5}, "doping_at_that_power_factor_per_cm3": {"300 K": 3e+20}, "seebeck_coefficient_at_that_power_factor_microvolt_per_K": {"300 K": -101}}, "gap_of_these_bands_eV": 2.82}, "ground_state": {"method": "r²SCAN", "program": "dft", "energy_above_hull_meV_per_atom": 5, "magnetic_order": "none"}, "notes_on_the_results": {"notes": ["The bands have a gap of 2.82 eV, against a gap of 2.82 eV without spin–orbit coupling.", "Within 0.3 eV of their bottom, the conduction bands have minima at a point near k = (0.25, 1, 0) (2 valleys) and at the zone-boundary point k = (0.5, 0.5, 0) (2 valleys, 0.17 eV higher). Here k is in the reciprocal axes of the conventional cell. Valleys with a barrier of under 15 meV between them count as one.", "The highest power factor is sought among the dopings of 10¹⁷ to 10²¹ per cm³ that give the coefficient the carriers' own sign, and leave the Fermi level within 0.5 eV of the gap. At 900 K it is still rising at one of those limits. At 300 K its coefficient is under 100 μV/K in size, so the carriers' own conduction of heat would leave a poor thermoelectric."]}, "run_times": {"this_property": ["r²SCAN+SOC single point with band energies, 3 runs (12 atoms, 72 k-points): from 8 s (bands at 70 k-points) to 12 s (bands at 151 k-points) on 16 vCPUs (AMD EPYC), summing to 29 s.", "BoltzTraP2, band interpolation and Boltzmann transport (12 atoms, 6 bands, 236 irreducible k-points): 5 s on 4 vCPUs (AMD EPYC).", "BoltzTraP2, band interpolation and search for valleys (12 atoms, 6 bands, 236 irreducible k-points): 2 s on 4 vCPUs (AMD EPYC).", "Together these used 8.2 vCPU-minutes."]}}